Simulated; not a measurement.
{"material": "amorphous SiO₂/largely crystalline HfO₂ with an oxide layer of La, at 3.6×10¹⁴ cations/cm²", "family": "thinner and thicker dipole layers between amorphous silica and largely crystalline hafnia", "design": {"dopant": "La", "codopant": null, "share": 50, "cations": 4}, "added_cations_1e14_per_cm2": {"La": 3.63}, "method": "Learned potentials made this structure. NEP89 quenched the two films, and PET-MAD relaxed them, and then, with every mass set to 25 u, melted the middle of the stack at 5000 K, held it at 3200 K for 4.5 ps, cooled it to 1400 K in 9 ps and then to 100 K, and relaxed it. r²SCAN at 500 eV (PAW, Γ point, dipole correction) then relaxed it for up to 12 steps, towards 0.12 eV/Å. Atoms tagged 0 stayed where the potentials put them, and those tagged 2 moved as one body. The undoped stacks' and crystalline oxides' values were calculated beforehand in the DFT code, with the same PAW files. A threshold shift is the vacuum step of a blank, which is the same stack with a layer of HfO₂, less this stack's. The blank's layer has as many cations as this one. What HSE06 adds to the blank is taken from a blank with eight. No cell was tested for whether bonds still join the silica to the hafnia.", "check_against_measurements": "At this dose the method failed its check. With La, Al and Y, mean shifts from the blank were 0.165 V off, where predicting no shift gives 0.166, though the three came out in the measured order. From the stack with no layer, which wasn't the check's zero, they were 0.05 V off. The measured values were interpolated or scaled from other doses, and the other elements and quantities are unchecked at this one. Measured with La alone, in other stacks: −55 mV for each 10¹⁴/cm² (Suarez-Segovia et al., IEEE Electron Device Letters), and −0.35 V from a cap of unknown dose (Sato et al., VLSI Symposium 2008).", "limits": "There is no silicon channel, gate metal or fixed charge, and the layer was put at the interface by hand. The potentials have no explicit long-range electrostatics. PET-MAD's energies favour large dipoles more than r²SCAN's do, so it probably exaggerates differences between layers. The slab's free faces can set its gap. The melt's height is fixed by an assumed volume for each oxide, which the added thickness mostly repeats.", "note": "This is one small glass. Its step scatters from glass to glass by 0.6 to 1.2 V, depending on the layer, so only the mean of many is a prediction. A state's shares are as the DFT code divides it among the atoms, and another division would give other shares.", "zero_of_the_shifts": "The blank only adds HfO₂ to HfO₂, which should shift nothing, yet its vacuum step lies 0.21 ± 0.05 V from that of the stack with no layer, for an unknown cause. So the zero of these shifts is unsure by about that much, and those from the blank were mostly more negative than the measured ones.", "threshold_shift_of_all_cells_V": {"mean": -0.358, "standard_error": 0.069, "cells": 128, "mean_from_the_stack_with_no_layer": -0.145}, "r2SCAN": {"vacuum_step_hafnia_less_silica_eV": -0.773, "slab_gap_eV": 4.333, "highest_filled_state_shares": {"O": 0.94, "Si": 0.0, "Hf": 0.06, "La": 0.0}, "lowest_empty_state_shares": {"O": 0.4, "Si": 0.0, "Hf": 0.59, "La": 0.01}, "threshold_shift_V": -0.769, "largest_force_left_eV_per_angstrom": 0.101, "dopants": {"La": {"effective_coordination_number": 5.29, "oxygen_bond_angstrom": 2.408, "share_of_its_oxygens_on_Si": 0.47, "share_of_its_oxygens_on_Hf": 0.71}}, "Si_O_Si_bridges": 42, "oxygens_on_one_Si": 12, "O_O_bonds": 0}, "structure_from_the_learned_potentials": {"cell_angstrom": [10.5, 10.5, 28.0], "elements": "O Si Si Si O O O Si O O O O O O O Si O O Si Si O O Si O O Si O O Si O Si O Si O Si O O O Si O O O O O Si Si O O O Si O O O O Si O O Si O O O O O Si O Si O Si Si Si O O O O O Hf O Hf O O Hf Hf Hf Hf Hf O O O Hf O O O O Hf O Hf O O O O O O O O O O O O O Hf O Hf Hf O Hf Hf O O O O Hf Hf O O O Hf O O Hf O Hf Hf Hf O O O Hf O O O O Hf O O O La O O O La O O La La", "tags": "1110101001101010110001001000111010000111111011110110101010000101001110101111211111112121212222212212122212221221222111112111222111222211221221211111111111", "positions_angstrom": [[1.991, 9.577, 12.748], [6.579, 9.948, 10.185], [0.504, 9.535, 12.183], [6.634, 8.382, 7.435], [10.365, 0.514, 11.791], [3.826, 2.789, 8.75], [7.998, 0.087, 10.626], [9.465, 2.589, 8.203], [0.504, 2.255, 7.739], [0.845, 8.58, 16.093], [0.322, 8.719, 10.733], [0.215, 10.23, 7.696], [6.028, 9.002, 11.394], [9.564, 5.928, 6.015], [5.451, 0.602, 9.99], [0.152, 10.073, 6.061], [1.765, 3.784, 10.129], [7.92, 4.472, 10.756], [8.408, 1.641, 5.766], [4.251, 2.934, 7.21], [5.741, 6.997, 7.437], [8.413, 1.982, 12.418], [5.97, 5.375, 7.358], [7.142, 5.053, 6.294], [5.4, 5.564, 11.122], [5.689, 0.572, 6.028], [8.088, 7.968, 6.892], [10.138, 7.206, 8.326], [2.726, 2.505, 9.931], [2.325, 5.0, 12.36], [6.334, 4.506, 10.395], [8.391, 1.663, 7.401], [5.126, 1.667, 11.185], [6.766, 9.087, 8.877], [2.854, 0.858, 6.074], [1.548, 0.157, 5.402], [4.211, 0.313, 5.358], [1.686, 1.234, 9.807], [10.461, 7.34, 9.935], [10.338, 4.681, 11.763], [5.958, 2.977, 10.831], [3.009, 6.868, 14.715], [9.161, 6.78, 10.718], [4.683, 4.481, 6.911], [7.043, 5.231, 14.023], [5.8, 9.745, 12.842], [10.128, 8.947, 13.488], [9.367, 2.153, 9.806], [3.076, 2.492, 6.149], [8.197, 2.517, 13.935], [1.244, 6.359, 10.243], [6.43, 4.784, 8.793], [8.124, 5.801, 12.934], [9.149, 4.119, 7.806], [8.877, 5.438, 11.564], [2.651, 0.53, 7.684], [7.135, 9.655, 13.715], [9.586, 7.378, 6.792], [9.504, 0.503, 5.367], [8.792, 3.213, 5.367], [6.974, 1.133, 5.177], [3.558, 2.138, 11.28], [6.045, 9.573, 6.522], [9.042, 1.212, 11.126], [5.433, 1.809, 7.064], [8.686, 4.574, 6.312], [1.713, 1.424, 15.264], [10.074, 8.331, 14.989], [1.329, 4.993, 11.109], [1.196, 0.878, 8.318], [7.619, 0.062, 17.619], [10.424, 8.464, 5.895], [8.593, 2.554, 19.187], [3.378, 2.78, 17.119], [1.533, 3.064, 19.022], [9.574, 4.926, 15.791], [10.242, 1.353, 21.008], [3.417, 4.095, 18.664], [5.017, 7.85, 19.153], [8.347, 5.26, 19.34], [4.869, 1.392, 17.508], [9.926, 4.304, 18.751], [10.222, 9.012, 18.089], [6.678, 9.032, 18.678], [6.742, 5.132, 22.396], [3.38, 8.171, 16.871], [4.993, 9.084, 22.761], [5.274, 5.08, 18.19], [4.993, 7.716, 21.29], [6.567, 2.437, 17.318], [3.237, 3.882, 20.81], [6.741, 6.6, 21.002], [10.245, 3.882, 20.813], [10.241, 5.131, 22.399], [3.239, 1.353, 21.005], [7.076, 9.951, 15.657], [4.988, 3.835, 22.761], [1.494, 9.081, 22.762], [0.008, 5.769, 17.453], [10.24, 6.601, 21.006], [4.952, 2.732, 19.227], [1.493, 3.834, 22.773], [1.49, 1.024, 22.823], [8.491, 1.027, 22.822], [5.087, 10.364, 18.774], [8.488, 6.279, 22.82], [6.748, 3.88, 20.813], [4.992, 1.025, 22.815], [7.69, 5.685, 15.426], [4.992, 2.466, 21.289], [6.749, 9.129, 20.807], [1.501, 1.773, 17.234], [1.491, 7.716, 21.287], [1.49, 6.277, 22.82], [8.492, 7.718, 21.288], [1.708, 6.518, 16.144], [8.344, 4.047, 17.204], [10.358, 2.968, 16.964], [5.207, 0.316, 15.832], [1.414, 8.331, 18.955], [10.241, 10.378, 22.393], [3.368, 9.056, 18.635], [10.361, 0.468, 17.793], [9.522, 3.413, 14.319], [3.243, 6.602, 21.006], [6.744, 10.381, 22.392], [10.244, 9.13, 20.806], [6.374, 8.394, 16.759], [6.846, 4.024, 18.714], [8.578, 8.284, 18.991], [1.491, 2.468, 21.297], [8.493, 2.47, 21.295], [3.24, 10.377, 22.392], [8.496, 3.836, 22.772], [8.945, 8.958, 15.957], [1.199, 4.698, 15.282], [3.24, 5.13, 22.397], [6.745, 1.352, 21.002], [8.093, 1.414, 15.167], [4.993, 6.278, 22.823], [8.495, 9.084, 22.763], [8.578, 1.858, 17.265], [3.241, 9.129, 20.805], [4.637, 8.917, 13.573], [6.965, 3.583, 13.909], [5.041, 6.537, 16.366], [2.8, 0.253, 17.659], [5.559, 5.842, 14.035], [5.446, 0.842, 12.558], [1.337, 3.16, 13.775], [10.227, 6.724, 14.938], [2.827, 5.6, 17.512], [2.952, 9.726, 14.98], [4.033, 6.738, 12.535]]}, "structure_after_r2SCAN": {"cell_angstrom": [10.5, 10.5, 28.0], "elements": "O Si Si Si O O O Si O O O O O O O Si O O Si Si O O Si O O Si O O Si O Si O Si O Si O O O Si O O O O O Si Si O O O Si O O O O Si O O Si O O O O O Si O Si O Si Si Si O O O O O Hf O Hf O O Hf Hf Hf Hf Hf O O O Hf O O O O Hf O Hf O O O O O O O O O O O O O Hf O Hf Hf O Hf Hf O O O O Hf Hf O O O Hf O O Hf O Hf Hf Hf O O O Hf O O O O Hf O O O La O O O La O O La La", "tags": "1110101001101010110001001000111010000111111011110110101010000101001110101111211111112121212222212212122212221221222111112111222111222211221221211111111111", "positions_angstrom": [[2.143, 9.754, 12.583], [6.612, 10.015, 10.149], [0.644, 9.699, 12.053], [6.634, 8.382, 7.435], [10.431, 0.641, 11.693], [3.826, 2.789, 8.75], [8.03, 0.157, 10.586], [9.465, 2.589, 8.203], [0.504, 2.255, 7.739], [1.042, 8.826, 15.907], [0.434, 8.861, 10.611], [0.215, 10.23, 7.696], [6.063, 9.095, 11.38], [9.564, 5.928, 6.015], [5.496, 0.684, 9.952], [0.152, 10.073, 6.061], [1.789, 3.834, 10.086], [7.996, 4.577, 10.717], [8.408, 1.641, 5.766], [4.251, 2.934, 7.21], [5.741, 6.997, 7.437], [8.463, 2.1, 12.363], [5.97, 5.375, 7.358], [7.142, 5.053, 6.294], [5.495, 5.69, 11.086], [5.689, 0.572, 6.028], [8.088, 7.968, 6.892], [10.138, 7.206, 8.326], [2.73, 2.536, 9.924], [2.458, 5.183, 12.206], [6.399, 4.587, 10.4], [8.391, 1.663, 7.401], [5.166, 1.75, 11.15], [6.766, 9.087, 8.877], [2.854, 0.858, 6.074], [1.548, 0.157, 5.402], [4.211, 0.313, 5.358], [1.703, 1.262, 9.798], [10.537, 7.455, 9.891], [10.435, 4.824, 11.67], [5.99, 3.074, 10.845], [3.155, 7.083, 14.555], [9.253, 6.926, 10.705], [4.683, 4.481, 6.911], [7.138, 5.41, 13.953], [5.948, 9.874, 12.824], [10.274, 9.143, 13.349], [9.372, 2.224, 9.792], [3.076, 2.492, 6.149], [8.339, 2.739, 13.842], [1.339, 6.48, 10.137], [6.43, 4.784, 8.793], [8.222, 5.954, 12.862], [9.149, 4.119, 7.806], [8.962, 5.56, 11.501], [2.651, 0.53, 7.684], [7.346, 9.871, 13.592], [9.586, 7.378, 6.792], [9.504, 0.503, 5.367], [8.792, 3.213, 5.367], [6.974, 1.133, 5.177], [3.587, 2.196, 11.262], [6.045, 9.573, 6.522], [9.066, 1.289, 11.1], [5.433, 1.809, 7.064], [8.686, 4.574, 6.312], [1.944, 1.696, 15.138], [10.235, 8.577, 14.858], [1.414, 5.119, 11.0], [1.196, 0.878, 8.318], [7.868, 0.348, 17.487], [10.424, 8.464, 5.895], [8.831, 2.884, 19.032], [3.594, 3.112, 16.956], [1.765, 3.397, 18.862], [9.733, 5.19, 15.619], [10.473, 1.739, 20.833], [3.656, 4.433, 18.489], [5.225, 8.187, 18.985], [8.567, 5.587, 19.132], [5.085, 1.719, 17.339], [10.146, 4.62, 18.578], [10.419, 9.317, 17.926], [6.899, 9.347, 18.521], [6.973, 5.518, 22.222], [3.583, 8.515, 16.693], [5.225, 9.47, 22.586], [5.497, 5.393, 17.981], [5.225, 8.102, 21.116], [6.808, 2.714, 17.182], [3.469, 4.268, 20.636], [6.973, 6.986, 20.827], [10.477, 4.267, 20.639], [10.473, 5.516, 22.224], [3.471, 1.738, 20.83], [7.279, 10.253, 15.528], [5.22, 4.221, 22.586], [1.726, 9.467, 22.588], [0.194, 6.071, 17.265], [10.472, 6.986, 20.831], [5.178, 3.076, 19.053], [1.725, 4.22, 22.598], [1.722, 1.409, 22.648], [8.723, 1.413, 22.647], [5.313, 10.688, 18.59], [8.72, 6.665, 22.645], [6.98, 4.265, 20.638], [5.224, 1.411, 22.64], [7.792, 5.918, 15.33], [5.224, 2.852, 21.115], [6.981, 9.515, 20.632], [1.727, 2.093, 17.109], [1.722, 8.101, 21.113], [1.722, 6.663, 22.645], [8.724, 8.104, 21.114], [1.868, 6.768, 15.988], [8.565, 4.315, 17.042], [10.586, 3.265, 16.795], [5.432, 0.64, 15.671], [1.628, 8.658, 18.782], [10.473, 10.764, 22.219], [3.586, 9.386, 18.464], [10.599, 0.768, 17.641], [9.654, 3.658, 14.159], [3.475, 6.987, 20.831], [6.976, 10.767, 22.218], [10.475, 9.516, 20.632], [6.594, 8.702, 16.616], [7.066, 4.346, 18.532], [8.8, 8.591, 18.857], [1.722, 2.854, 21.122], [8.725, 2.856, 21.12], [3.472, 10.763, 22.217], [8.728, 4.221, 22.597], [9.158, 9.25, 15.848], [1.345, 4.963, 15.111], [3.472, 5.516, 22.222], [6.977, 1.738, 20.828], [8.314, 1.646, 15.07], [5.225, 6.664, 22.648], [8.727, 9.47, 22.589], [8.82, 2.14, 17.138], [3.472, 9.515, 20.631], [4.859, 9.038, 13.645], [7.076, 3.762, 13.856], [5.22, 6.876, 16.183], [3.03, 0.576, 17.491], [5.652, 6.008, 13.925], [5.491, 0.937, 12.524], [1.504, 3.38, 13.646], [10.346, 6.975, 14.778], [3.033, 5.923, 17.347], [3.112, 10.019, 14.866], [4.146, 6.961, 12.424]]}, "run_times": ["melt and quench of 2 cells with the learned potential PET-MAD, 64 runs (154 atoms): 1,943 to 4,357 s each on 4 vCPUs (AMD EPYC, Intel Xeon).", "r²SCAN relaxation, 128 runs (154 atoms): 103 to 865 s each on 16 vCPUs (AMD EPYC, Intel Xeon).", "HSE06 single point, 4 runs (154 atoms): 361 to 417 s each on 16 vCPUs (AMD EPYC)."]}